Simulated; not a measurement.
{"formula": "CsSrI3", "space_group": "Cmcm", "property": "refractive index and optical absorption", "method": {"name": "r²SCAN with spin–orbit coupling, by independent particles, with the shift that would give HSE06's gap without the coupling, and without excitons, local fields or phonons", "program": "dft", "known_error": "In our tests it missed 15 measured gaps of compounds of Tl, Pb or Bi by 0.4 eV on average, mostly too low, and eight refractive indices were 4% too high."}, "notes": ["Each transition is smeared by 0.1 eV, which limits how well an onset is placed.", "The onsets rest on HSE06's gap, which is too narrow in such halides, and leave out excitons, which lower a real edge and so take back part of that error. In our tests on five, that gap lay from 1.5 eV under the measured edge of absorption to 0.3 above it.", "The remaining notes are on the crystal's structure and ground state.", "The gap of a halide in r²SCAN+rVV10 is typically 25 to 35% too narrow, by our tests.", "With spin–orbit coupling a gap in r²SCAN+rVV10 is usually too narrow, so it needn't be nearer the real one than the gap without."], "caution": "The crystal's structure or ground state is in some doubt; see the notes after the results.", "structure": {"cell": {"a": 4.803, "b": 15.603, "c": 12.407}, "sites": [["Cs", "4c", 0, 0.2512, 0.25], ["Sr", "4a", 0, 0, 0], ["I", "4c", 0, 0.9424, 0.25], ["I", "8f", 0, 0.3608, 0.5462]], "relaxed_in": "r²SCAN+rVV10", "starting_structure": "a calculated one from the Materials Project"}, "values": {"refractive_index_at_long_wavelengths": 1.83, "electronic_permittivity": 3.37, "refractive_index_at_589_nm": 1.88, "birefringence_at_long_wavelengths": 0.008, "birefringence_at_589_nm": 0.009, "abbe_number": 26, "onset_of_direct_absorption_at_1_per_μm_eV": 4.89, "onset_above_band_gap_eV": 0.42, "onset_of_direct_absorption_at_10_per_μm_eV": 5.47, "direct_absorption_at_589_nm_per_μm": 0, "efficiency_of_an_ideal_solar_cell_0.5_μm_thick_by_direct_absorption_percent": 0.0}, "ground_state": {"method": "r²SCAN+rVV10", "program": "dft", "energy_above_hull_meV_per_atom": 0, "magnetic_order": "none"}, "notes_on_the_results": {"notes": ["Every transition is moved up by 0.55 eV, which without the coupling would make the least direct gap 4.91 eV, as in HSE06. The coupling narrows r²SCAN's least direct gap by 0.24 eV, to 4.12 eV, which the shift makes 4.66 eV. It narrows r²SCAN's band gap by 0.31 eV, and the same change turns the 4.77 eV in HSE06 into 4.46 eV.", "Some polarisation reaches 1 per μm at 4.81 eV, and at 5.06 eV all of them do, a spread of 0.25 eV. By axis, it is first reached at 4.81 eV along a, 5.06 eV along b and 4.99 eV along c.", "Up to 12 eV, the mean ε₂, smoothed by 0.1 eV, has a peak of 6.0 at 7.4 eV.", "Without the coupling, by the same functional and shift, absorption would reach 1 per μm at 5.16 eV, which is 0.39 eV above its band gap of 4.77 eV; the spread between polarisations would be 0.13 eV; the index at 589 nm would be 1.88; the Abbe number would be 26.8; a film's efficiency would be 0.0%.", "The remaining notes are on the crystal's structure and ground state.", "Learned potentials relaxed some other structures of this formula and put them higher, and DFT didn't calculate them, so one may still be lower."]}, "run_times": {"this_property": ["r²SCAN single point, 2 runs (10 atoms): 9 s (24 k-points) and 30 s (96 k-points) on 4 vCPUs (Intel Xeon).", "r²SCAN single point with band energies, 2 runs (10 atoms, 24 k-points): 13 s (bands at 16 k-points) and 24 s (bands at 44 k-points) on 4 vCPUs (AMD EPYC).", "HSE06 single point with band energies (10 atoms, 12 k-points, bands at 3 k-points): 14 s on 16 vCPUs (AMD EPYC).", "r²SCAN+SOC single point with band energies (10 atoms, 24 k-points, with a search for the band edges over many further k-points): 18 s on 16 vCPUs (AMD EPYC).", "r²SCAN+SOC single point with independent-particle optics (10 atoms, 48 k-points, 1,296-point k-mesh for the optics, 312 bands): 21 min on 16 vCPUs (Intel Xeon).", "r²SCAN single point with independent-particle optics (10 atoms, 48 k-points, 1,296-point k-mesh for the optics, 156 bands): 52 s on 16 vCPUs (AMD EPYC).", "r²SCAN single point with independent-particle optics (10 atoms, 48 k-points, 24-point k-mesh for the optics, 156 bands, k·p interpolation between the k-points): 91 s on 4 vCPUs (AMD EPYC).", "Together these used 6.3 vCPU-hours."]}}